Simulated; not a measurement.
{"formula": "C14H14CoN2O8", "space_group": "P-1", "property": "surface energy and band edges", "of": {"face": "(0 1 1)", "terminations": ["H (out of CH), with H at 0.17 Å, H at 0.46 Å, CO at 0.63 Å, CH (out of CHO) at 0.91 Å and HO at 1.06 Å beneath it as cut", "O (out of CHO), with C (out of CH) at 0.89 Å and CHO at 1.33 Å beneath it as cut"]}, "method": {"name": "r²SCAN+rVV10 on a slab", "program": "dft"}, "notes": ["The cut isn't flat, but goes round some atoms.", "The slab's two sides differ, so its energy and stress are their means, and any pair of numbers is in the order of the terminations.", "The slab is bare and stoichiometric. A learned potential (PET-OMat) chose its cut.", "The remaining notes are on the crystal's structure and ground state.", "Without a U, the gap in r²SCAN+rVV10 of a compound with moments on an open d shell can be several times too narrow.", "r²SCAN+rVV10 can choose the wrong magnetic order, or give one to a crystal that really has none."], "caution": "Some of these results are doubtful; see the notes after them.", "structure": {"cell": {"a": 5.237, "b": 6.962, "c": 9.707, "alpha": 88.4, "beta": 83.15, "gamma": 75.44}, "sites": [["N", "2i", 0.1347, 0.3206, 0.8308], ["H", "2i", 0.2468, 0.5357, 0.0933], ["H", "2i", 0.2788, 0.0094, 0.4349], ["H", "2i", 0.3565, 0.3908, 0.3224], ["H", "2i", 0.3803, 0.8152, 0.8454], ["H", "2i", 0.446, 0.3125, 0.5113], ["H", "2i", 0.5177, 0.1861, 0.7498], ["H", "2i", 0.4761, 0.197, 0.0152], ["Co", "1a", 0, 0, 0], ["C", "2i", 0.0316, 0.4681, 0.5699], ["C", "2i", 0.0552, 0.9374, 0.691], ["C", "2i", 0.0677, 0.0183, 0.4405], ["C", "2i", 0.1058, 0.5592, 0.1856], ["C", "2i", 0.1599, 0.4845, 0.3143], ["C", "2i", 0.2843, 0.3548, 0.5942], ["C", "2i", 0.3318, 0.2823, 0.7244], ["O", "2i", 0.1033, 0.0117, 0.1988], ["O", "2i", 0.1749, 0.2317, 0.9515], ["O", "2i", 0.3009, 0.8609, 0.6857], ["O", "2i", 0.3609, 0.7941, 0.9475]], "relaxed_in": "r²SCAN+rVV10", "starting_structure": "a measured one from the Crystallography Open Database", "slab": {"atoms": 234, "thickness_A": 16.6, "surface_cell": {"a": 10.47, "b": 12.65, "gamma": 111.5}}}, "values": {"mean_surface_energy_J_per_m2": null, "ionisation_energy_eV": null, "electron_affinity_eV": null}, "ground_state": {"method": "r²SCAN+rVV10", "program": "dft", "energy_above_hull_meV_per_atom": 268, "magnetic_order": "antiferromagnetic"}, "notes_on_the_results": {"notes": ["As cut, the slab seems to have an electric field inside, from a polar cut or from charge that passes between its sides, and it wasn't relaxed. Another termination of this face needn't have one. Such a field tilts a slab's levels, and makes its energy depend on its thickness. So its figures are unreliable, and none is given as a value.", "The cut breaks 1.6 Co–O (2.07 Å) bonds per nm², besides 1.6 H···O (1.65 Å) hydrogen bonds, for the two new faces together.", "The remaining notes are on the crystal's structure and ground state.", "Its volume ends 6% smaller than in the measured structure from which it began. The calculation leaves out thermal and zero-point expansion."], "on_the_method": {"known_error": "None applies, since it gives no value."}}, "run_times": {"this_property": ["The learned potential PET-OMat, first guess at the structure, which DFT may not use (78 atoms): 32 s on 4 vCPUs (AMD EPYC).", "The learned potential PET-OMat, screening and relaxations of candidate slabs, 8 runs: from 7 s (at most 96 atoms) to 18 min (at most 200 atoms, 5 faces) on 16 vCPUs (AMD EPYC), summing to 43 min.", "r²SCAN+rVV10 single point, 16 runs (spin-polarised): from 44 s (78 atoms, 63 k-points) to 17 min (234 atoms, 15 k-points, cell with vacuum) on 16 vCPUs (AMD EPYC), summing to 97 min.", "r²SCAN+rVV10 single point, 3 runs (234 atoms, spin-polarised, cell with vacuum): from 16 min to 22 min (both of those: 40 k-points) on 32 vCPUs, summing to 56 min.", "r²SCAN+rVV10 relaxation in a fixed cell, 2 runs (12 k-points, spin-polarised, cell with vacuum): 7.0 min (156 atoms, 13 steps) and 11 min (234 atoms, 8 steps) on 16 vCPUs (AMD EPYC).", "r²SCAN+rVV10 single point with band energies, 3 runs (spin-polarised): from 20 s (78 atoms, 12 k-points, bands at 1 k-point) to 12 min (234 atoms, 15 k-points, bands at 17 k-points, cell with vacuum) on 16 vCPUs (AMD EPYC), summing to 13 min.", "HSE06 single point with band energies (78 atoms, 12 k-points, bands at 2 k-points, spin-polarised): 2.4 min on 32 vCPUs (AMD EPYC).", "HSE06 single point (156 atoms, 6 k-points, spin-polarised, cell with vacuum): 16 min on 16 vCPUs (AMD EPYC).", "Together these used 81 vCPU-hours.", "These runs were for 5 cuts of its faces together."]}}